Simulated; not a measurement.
{"formula": "Cs3AuBrF", "space_group": "P2_1/m", "property": "Mössbauer parameters", "of": {"nucleus": "197Au"}, "method": {"name": "r²SCAN+rVV10", "program": "dft", "known_error": "Those of linear gold(I) were 11 to 38% too small, and those of square-planar gold(III) up to 1.9 mm/s off, most of all where the measured one is near zero."}, "notes": ["Spin–orbit coupling is left out, which can move the gradients at and beside Au. In our tests it moved some heavy elements' by next to nothing, and Bi's in Bi₂Se₃ by over half.", "The line was fitted to shifts from −1.47 to +2.45 mm/s, so one outside that range may be further off.", "The remaining notes are on the crystal's structure and ground state.", "In our tests on compounds of Rh, Ir, Pd, Pt or Au with oxygen or a halogen, the gap in r²SCAN+rVV10 was typically 30 to 50% narrower than HSE06's, which may itself be too wide."], "structure": {"cell": {"a": 10.356, "b": 4.927, "c": 10.586, "beta": 97.69}, "sites": [["Cs", "2e", 0.0961, 0.25, 0.3296], ["Cs", "2e", 0.3329, 0.25, 0.9991], ["Cs", "2e", 0.6009, 0.25, 0.3525], ["Au", "2e", 0.6632, 0.25, 0.7115], ["Br", "2e", 0.1471, 0.25, 0.6648], ["F", "2e", 0.5977, 0.25, 0.0981]], "relaxed_in": "r²SCAN+rVV10", "starting_structure": "a calculated one from the Alexandria database"}, "values": {"sites": {"Au": {"isomer_shift_mm_per_s": null, "quadrupole_splitting_mm_per_s": -0.26, "Vzz_1e21_V_per_m2": -2.42, "asymmetry": 0.14, "Vzz_axis": "at 68° to its shortest bond (to Cs)"}}}, "ground_state": {"method": "r²SCAN+rVV10", "program": "dft", "energy_above_hull_meV_per_atom": 121, "magnetic_order": "none"}, "notes_on_the_results": {"notes": ["The parameters are for atoms at rest. Velocities are for the γ ray of 77.3 keV. The splitting has the sign of eQVzz, for the ground level's tabulated quadrupole moment Q of +547 mb (Stone, IAEA, INDC(NDS)-0833, 2021).", "At Au the isomer shift comes out as +8.46 mm/s.", "By Löwdin's projections in the DFT code, Au's d orbitals hold 9.84 electrons, and dxy + dx²−y² − (dxz + dyz)/2 − dz² is −0.01, with z along the axis of Vzz. These counts move charge from anions to cations, so they compare only between sites with like neighbours, and to about 0.03 electron. A positive imbalance makes Vzz more positive, but uneven p orbitals, which aren't counted, often outweigh it.", "The isomer shift is against a source in Pt, from the density at the nucleus by a straight line that is fitted to the measured shifts of 12 sites. It misses those by nearly a fifth of their range, so the shift isn't given as a value."]}, "run_times": {"this_property": ["r²SCAN+rVV10 single point with electric field gradients (12 atoms, 72 k-points): 98 s on 4 vCPUs (Intel Xeon).", "r²SCAN+rVV10 single point (12 atoms, 72 k-points): 21 s on 16 vCPUs (Intel Xeon).", "Together these used 12 vCPU-minutes."]}}